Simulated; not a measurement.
{"formula": "Hf3Co2Ga4", "space_group": "P-6", "property": "relaxed structure and formation energy", "method": {"name": "r²SCAN", "program": "dft", "known_error": "On magnetic metals in our tests, it missed measured formation enthalpies by 0.08 eV per atom and volumes by 2% on average. Its competing phases and elements may have used any of our builds. Put on one zero, their energies agreed within 0.13 meV per atom in nine of ten, but about one magnetic run in fifty ended in another state."}, "notes": ["A learned potential took the relaxation's first steps, and DFT finished it. No distortion of lower symmetry was looked for, except any that an order of spins or orbitals brings, so the crystal may be unstable against one.", "The values with spin–orbit coupling rest on a further run, with no atom moved and the spins started along c. All the others leave it out.", "The hull is built from a list of measured and predicted phases of these elements, in the same method. Most of those were relaxed by a learned potential and then loosely by DFT, which in a few left the potential's cell as it was.", "In our tests the cohesive energies of 22 transition metals missed by 0.4 eV per atom on average, and a compound carries its elements' errors in proportion.", "The states at the Fermi level are averaged over about 0.1 eV.", "A label such as Co1 counts that element's sites, in the structure's order.", "The formation energy is relative to hcp Hf, ferromagnetic fcc Co (lower in r²SCAN than its usual form) and α-Ga.", "Our list of phases has no other structure of this formula, so none was compared.", "r²SCAN puts the magnetic metals Cr, Fe and Co too low in energy beside many of their compounds, so one that has been made can seem unstable, most of all where that element is among its competing phases. In our tests, the formation energies of CoSb, Co₂P, Zr₂Co, HfCo₂, FeGe, FeSi and Cr₃Si lay about 0.1 to 0.2 eV per atom above measured ones, but those of Pt's alloys with Cr or Fe (CrPt₃, FePt, FePt₃ and Fe₃Pt) lay about as far below."], "caution": "Some of these results are doubtful; see the notes after them.", "structure": {"cell": {"a": 6.531, "c": 3.825}, "sites": [["Hf", "3j", 0.0158, 0.4165, 0], ["Co", "1a", 0, 0, 0], ["Co", "1d", "1/3", "2/3", 0.5], ["Ga", "1f", "2/3", "1/3", 0.5], ["Ga", "3k", 0.0128, 0.7631, 0.5]], "relaxed_in": "r²SCAN", "before_relaxation": {"source": "a guess, made by putting other elements into another crystal's structure, and relaxing or resizing it with learned potentials", "space_group": "P-6", "cell": {"a": 6.65, "c": 3.661}, "sites": [["Hf", "3j", 0.0206, 0.4141, 0], ["Co", "1a", 0, 0, 0], ["Co", "1d", "1/3", "2/3", 0.5], ["Ga", "1f", "2/3", "1/3", 0.5], ["Ga", "3k", 0.0066, 0.7548, 0.5]]}}, "values": {"formation_energy_eV_per_atom": -0.532, "energy_above_hull_meV_per_atom": 0, "cohesive_energy_eV_per_atom": 4.96, "band_gap_eV": 0.0, "states_at_fermi_level_per_eV_per_atom": 0.36, "unenhanced_sommerfeld_coefficient_mJ_per_K2_per_mol_of_atoms": 0.84, "density_g_per_cm3": 10.96, "volume_Å3_per_atom": 15.7, "magnetic_order": "antiferromagnetic", "kind_of_order_is_decided_in_this_method": true, "net_moment_μB_per_formula_unit": 0.0, "formation_energy_with_spin_orbit_eV_per_atom": -0.533, "band_gap_with_spin_orbit_eV": 0.0, "states_at_fermi_level_with_spin_orbit_per_eV_per_atom": 0.36, "dimensions_of_bonding": 3, "is_polar": false, "nearest_neighbours_Å": {"Co–Ga": 2.47, "Ga–Ga": 2.58, "Hf–Co": 2.67}, "neighbours": {"Hf": "3 Co (1 at 2.67 and 2 at 2.69 Å), 8 Ga at 2.81 to 3.11 Å and 4 Hf (2 at 3.28 and 2 at 3.57 Å)", "Co1": "6 Ga at 2.49 Å and 3 Hf at 2.67 Å", "Co2": "3 Ga at 2.47 Å and 6 Hf at 2.69 Å", "Ga1": "3 Ga at 2.58 Å and 6 Hf at 2.81 Å", "Ga2": "3 Co (1 at 2.47 and 2 at 2.49 Å), 3 Ga (1 at 2.58 and 2 at 2.76 Å) and 6 Hf (2 at 2.92, 2 at 2.97 and 2 at 3.11 Å)"}, "shortest_distances_of_other_pairs_Å": {"Co–Co": 3.82}, "lowest_mixture_of_other_formulas": [{"formula": "HfCoGa", "space_group": "P-62m", "share_of_atoms": 0.5, "formation_energy_eV_per_atom": -0.513, "structure_is_from": "the Materials Project"}, {"formula": "Hf2Ga3", "space_group": "Fdd2", "share_of_atoms": 0.278, "formation_energy_eV_per_atom": -0.561, "structure_is_from": "the Materials Project"}, {"formula": "HfCoGa2", "space_group": "I4mm", "share_of_atoms": 0.222, "formation_energy_eV_per_atom": -0.478, "structure_is_from": "the Materials Project"}], "energy_above_that_mixture_meV_per_atom": -14}, "notes_on_the_results": {"notes": ["Only some starts reach its moments, and DFT often gives such a metal moments that the real one lacks, so this one's may not be real."]}, "run_times": {"relaxation_and_ground_state": ["The learned potential PET-OMat, first guess at the structure, which DFT may not use (9 atoms): 10 s on 4 vCPUs (AMD EPYC).", "r²SCAN single point, 9 runs (9 atoms): from 13 s (396 k-points, light settings) to 32 s (396 k-points, spin-polarised, light settings) on 4 vCPUs (AMD EPYC), summing to 3.4 min.", "r²SCAN single point, 5 runs (spin-polarised): from 20 s (18 atoms, 6×6×6 k-mesh, light settings) to 2.9 min (36 atoms, 144 k-points, light settings) on 16 vCPUs (AMD EPYC), summing to 5.8 min.", "r²SCAN relaxation, 5 runs (spin-polarised): from 34 s (9 atoms, 360 k-points, 8 steps) to 45 s (9 atoms, 360 k-points, 6 steps) on 16 vCPUs (AMD EPYC), summing to 3.3 min.", "r²SCAN single point with band energies (18 atoms, 448 k-points, bands at 114 k-points, spin-polarised): 1.7 min on 16 vCPUs (AMD EPYC).", "r²SCAN single point with density of states (18 atoms, 100 k-points, 800-point k-mesh for the density of states, spin-polarised): 42 s on 16 vCPUs (AMD EPYC).", "r²SCAN+SOC single point with density of states (18 atoms, 100 k-points, 800-point k-mesh for the density of states): 2.0 min on 16 vCPUs (AMD EPYC).", "Together these used 3.9 vCPU-hours."]}}